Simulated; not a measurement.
{"step": "SiH2Cl2* → SiHCl2* + H*", "face": "ZrSi₂(021)", "about": "Part of a network of reactions for the thermal atomic layer deposition of ZrSi2 on itself. The slab was cut from the crystal at rev-vdW-DF2's lattice (a = 3.698, b = 14.789, c = 3.674 Å), and is 8.9 Å thick, with its lowest 56% of atoms held and Si outermost. In rev-vdW-DF2 it had the lowest surface energy, by only 2.8%, of 36 endings of 9 low-index faces that aren't polar, each in its smallest cell, at chemical potentials midway between those of the film's equilibria with its two neighbouring solids. In rev-vdW-DF2's tests of this slab with Cl, CO and an adatom, a finer k-mesh than the energies' moved an energy of adsorption by up to 0.02 eV (1.3%), a wider cell (where the site was the same) by 0.03 eV (2.3%), and more held layers by 0.10 eV (7.1%), where the percentages are of those energies' mean size. By rev-vdW-DF2's static energies this ending would take up more Si even at the film's Si-poor limit, so a lone fragment here binds to a face that would probably be partly covered.", "method": "Plane-wave PAW DFT in our DFT code. rev-vdW-DF2 made the structures and vibrations, from starts that learned potentials proposed, and r²SCAN+rVV10, optB88-vdW and RPBE are single points on those structures. optB88-vdW is close kin to rev-vdW-DF2, so their agreement shows little, and RPBE has no dispersion, so it binds large fragments too weakly. A star marks what is adsorbed. Each fragment is alone in its cell on a clean face, where a film that grows is crowded and rough. Energies are electronic, with no zero-point energy unless they say so. The slab is Zr18Si36, with its lowest 30 atoms held, in a cell of 0.92 nm² by 25 Å, with a dipole correction. Its k-mesh is 2×2 shifted for structures and 3×3 for energies, which are extrapolated from a Gaussian smearing of 0.2 eV. Each energy had a search for lower electronic states. rev-vdW-DF2's also tested for a magnet, and the other methods have spin only where it found one. Wavenumbers are with the slab held still, so by the reduced mass the stretch of a bond to one of its atoms is too low, by up to about half where that atom is much the lighter. Reactants and products are each at their lowest found, and apart, from runs that aren't among those timed here. For a metal complex that any cycle doses, a whole silane, H2, O2, O3 and N2O, that is only among the forms in which it lands from the gas. Free molecules and solids were relaxed in rev-vdW-DF2 too, in cells and meshes of their own, and each method has one cutoff for them and the slab. Atoms count as bonded within 1.22 times the sum of their covalent radii plus 0.1 Å, and hollows of different stacking aren't told apart.", "search": "The learned potential PET-MAD began 18 scans and 40 guesses with the bonds half made, and refined the lowest, which it also tried at 24 other places. Another learned potential climbed from 32 copies of the lowest tops. DFT tried 4 of the lowest paths, and a lower one may exist. Moves between sites and conformers are taken to be faster than the step. One calculator jumped between all these structures, which is the likely cause of any warning on its trajectory's energy.", "known_errors": ["Against 15 barriers of small molecules on Ru, Rh, Ir and NiAl, derived from measurements (three are those of functionals that match molecular beams, one of them RPBE), the mean absolute error was 0.41 eV (46% of the mean size) in rev-vdW-DF2, 0.50 (55%) in r²SCAN+rVV10, 0.35 (39%) in optB88-vdW and 0.16 (18%) in RPBE. On average rev-vdW-DF2 put the 7 from the gas 0.56 eV (77%) too low, the 5 splittings on the surface 0.29 eV (31%) too low and the 3 recombinations 0.28 eV (22%) too high. In rev-vdW-DF2, 29 differences between them of over 0.2 eV (0.87 on average) were 58% off, and 86% had the right sign. So rev-vdW-DF2 missed our pass mark (0.2 eV and 25%, with differences under 50% off and 85% right in sign). RPBE met it. Trends between faces are barely tested. No measured case had a halogen, a precursor or a large ligand, or was on Mo or a silicide.", "A random 162 steps were searched again on PET-MAD alone, about three times as hard and from another seed. In rev-vdW-DF2 its top was over 0.1 eV lower (about 14% of a typical barrier) in 24, and that much higher in 11. Only 10 of the lower ones were converged saddles that lead to the products, and those were at most 0.5 eV lower.", "As a test of the program alone, VASP made r²SCAN+rVV10 single points on the same structures for 1099 steps of smaller fragments without spin. Its barriers differed from our DFT code's by a mean 0.004 eV (0.6% of their mean size), and by at most 0.03."], "outcome": "The top is a saddle that was converged on DFT's forces, with a negative curvature along its mode. DFT relaxations from its two sides gave the structures before and after it. Those could stop at 0.05 eV/Å, so either may be a shelf and no true minimum.", "top_above_the_reactants_eV": {"rev-vdW-DF2": 0.1, "r²SCAN+rVV10": 0.11, "optB88-vdW": 0.14, "RPBE": 0.16, "range": "0.06 eV, 47% of their mean size (0.04 eV without RPBE)"}, "top_above_the_free_molecule_eV": {"rev-vdW-DF2": -0.37, "r²SCAN+rVV10": -0.35, "optB88-vdW": -0.37, "RPBE": 0.36, "range": "0.73 eV, 201% of their mean size (0.02 eV without RPBE)", "signs": "differ, but only by RPBE's"}, "reaction_energy_eV": {"rev-vdW-DF2": -1.22, "r²SCAN+rVV10": -1.39, "optB88-vdW": -1.15, "RPBE": -1.04, "range": "0.35 eV, 29% of their mean size (0.24 eV without RPBE)", "signs": "agree"}, "rates": {"about": "By transition-state theory, at kT/h over the highest in free energy of the top and the two sides, with no tunnelling, diffusion or count of equivalent paths. Where two fragments meet, a constant is per site, and is to be multiplied by both coverages. The adsorbate's atoms vibrate harmonically on a rigid slab, with imaginary modes and those under 50 cm⁻¹ raised to that, which understates the entropy of what is loosely bound.", "°C": [200, 300, 400], "forward": {"rev-vdW-DF2_zero_point_change_to_the_top_eV": -0.04, "rev-vdW-DF2_prefactor_over_the_top_at_300_°C_per_s": "1.8e+12", "log10_rate_constant_per_s": {"rev-vdW-DF2": [11.6, 11.8, 11.8], "r²SCAN+rVV10": [11.5, 11.6, 11.7], "optB88-vdW": [11.2, 11.4, 11.5], "RPBE": [11.0, 11.3, 11.4], "range": [0.6, 0.5, 0.4], "range_without_RPBE": [0.4, 0.4, 0.3]}}, "backward": {"rev-vdW-DF2_zero_point_change_to_the_top_eV": -0.01, "rev-vdW-DF2_prefactor_over_the_top_at_300_°C_per_s": "7.0e+12", "log10_rate_constant_per_s": {"rev-vdW-DF2": [-1.2, 1.3, 3.0], "r²SCAN+rVV10": [-3.1, -0.3, 1.7], "optB88-vdW": [-0.8, 1.6, 3.3], "RPBE": [0.2, 2.4, 4.0], "range": [3.3, 2.7, 2.3], "range_without_RPBE": [2.3, 1.9, 1.6]}}, "from_the_gas": {"about": "Of an ideal gas that is trapped at every collision, and then either leaves or takes this step, on 15 sites a nm².", "collisions_per_site_and_s_at_10_Pa": [8000.0, 7300.0, 6700.0], "log10_chance_per_collision": {"rev-vdW-DF2": [-0.4, -0.8, -1.1], "r²SCAN+rVV10": [-0.5, -0.9, -1.3], "optB88-vdW": [-0.4, -0.8, -1.1], "RPBE": [-7.9, -7.1, -6.5], "range": [7.5, 6.3, 5.4], "range_without_RPBE": [0.1, 0.1, 0.2]}}}, "in_rev-vdW-DF2": {"apart": {"SiH2Cl2*": "Si to 1 Zr; H to 1 Zr", "SiHCl2*": "Si to 1 Si and 1 Zr; H to 1 Zr", "H*": "H to 1 Si and 1 Zr"}, "along_the_path": {"before": {"eV_against_the_top_on_the_structures_mesh": -0.04, "parting_Si2–H4_Å": 1.52, "bonded": "H to 1 Zr"}, "top": {"eV_against_the_top_on_the_structures_mesh": 0.0, "parting_Si2–H4_Å": 1.63, "bonded": "Si to 1 Zr; H to 1 Zr"}, "after": {"eV_against_the_top_on_the_structures_mesh": -0.18, "parting_Si2–H4_Å": 2.43, "bonded": "Si to 1 Zr; H to 1 Si and 1 Zr"}}, "at_the_top": {"bonds_to_the_slab_Å": {"Si2–Zr(s)": [3.05], "H4–Zr(s)": [2.01]}, "own_bonds_Å": {"Cl1–Si2": 2.08, "Si2–H3": 1.49, "Si2–H4": 1.63, "Si2–Cl5": 2.08}, "bader_charge_e": -0.3, "bader_charges_e": {"Cl1": -0.75, "Si2": 2.42, "H3": -0.62, "H4": -0.61, "Cl5": -0.75}, "work_function_eV": {"clean": 4.95, "with_it": 5.29}, "d_band_centre_of_the_bonded_atoms_when_clean_eV": 1.3, "largest_move_of_a_slab_atom_Å": 0.15, "wavenumbers_cm-1": "91i 21 40 41 85 161 216 429 518 621 691 716 837 1570 2150", "structure_Å": "Cl1 0.00 0.00 2.90; Si2 0.24 1.86 2.01; H3 -0.95 2.66 2.39; H4 1.08 1.30 0.72; Cl5 1.87 2.78 2.91; Zr(s) 0.28 1.84 -1.04"}}, "notes": ["SiH2Cl2* is taken as it lands from the gas, with no full bond from its Si to the slab. A form with one may be much lower, and may be the one in which it lands on another face.", "In RPBE the reactant lies above the free molecule at this structure, so that method's rates here mean little."], "run_times": ["a search for a fragment's poses with the learned potential PET-MAD (59 atoms): 397 s on 16 vCPUs (Intel Xeon).", "a search for a step's saddles with the learned potential PET-MAD (59 atoms): 716 s on 16 vCPUs (AMD EPYC).", "rev-vdW-DF2 search for a saddle and its ends in our DFT code, with the learned potential PET-MAD choosing the steps, 2 runs (59 atoms): 305 to 352 s each on 16 vCPUs (AMD EPYC, Intel Xeon).", "rev-vdW-DF2 relaxation of a slab in our DFT code (54 atoms): 18 s on 16 vCPUs (AMD EPYC).", "rev-vdW-DF2 single point on a slab in our DFT code, with a search for lower electronic states, 3 runs (54 to 59 atoms): 11 to 129 s each on 16 vCPUs (AMD EPYC).", "r²SCAN+rVV10 single point on a slab in our DFT code, with a search for lower electronic states, 2 runs (54 to 59 atoms): 105 to 132 s each on 16 vCPUs (Intel Xeon).", "optB88-vdW single point on a slab in our DFT code, with a search for lower electronic states, 2 runs (54 to 59 atoms): 20 to 50 s each on 16 vCPUs (AMD EPYC, Intel Xeon).", "RPBE single point on a slab in our DFT code, with a search for lower electronic states, 2 runs (54 to 59 atoms): 16 to 37 s each on 16 vCPUs (AMD EPYC, Intel Xeon).", "searches for saddles and their ends with a learned potential, and not DFT (59 atoms): 24 s on one shared H100.", "rev-vdW-DF2 force constants of an adsorbate by finite differences in our DFT code (59 atoms): 426 s on 16 vCPUs (Intel Xeon)."]}